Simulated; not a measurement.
{"material": "amorphous B₂O₃ on InGaP₂", "family": "amorphous insulators on silicon, germanium and other cubic channels", "design": {"channel": "InGaP2", "host": "B", "guest": null, "share": 0.2, "nitrogen": 0}, "what": "one periodic stack of amorphous B₂O₃ and InGaP₂(001), with two interfaces", "formula": "Ga24In24B66O111P40", "method": "A stack is periodic, with two abrupt interfaces on InGaP₂(001), and has no native oxide, interlayer, hydrogen or fixed charge. Both of the channel's faces end in Ga and In. The insulator has just enough extra anions to take the electrons of the faces' cut bonds. The channel is an unstrained, ordered cell of eight atoms, and not a random alloy. The insulator was melted and quenched between the faces by the learned potential PET-MAD, with every mass set to 25 u, under restraints that keep the channel whole, its back bonds free of anions, the anions apart and the film unpolarised. Then r²SCAN relaxed it for up to about eight steps at one k-point, with the channel's inner planes held, and lined up the two sides by the potentials at their atoms. The insulator's edges are medians over 6 cells of the glass alone, which PET-MAD quenched and r²SCAN relaxed. They are from PBE0 with 1/ε∞ of exact exchange, in one snapshot of PET-MAD's zero-point and 300 K vibrations. The channel's edges are HSE06's at r²SCAN's lattice, with the valence edge raised as spin–orbit coupling raises r²SCAN's. The code is our DFT code, but for the channel's lattice and spin–orbit shift and the glass's ε∞, which are VASP's.", "check_against_measurements": {"summary": "This method failed its check, against internal photoemission from one group on 12 channels and photoemission from seven groups on silicon. Between channels, a change in the insulator's conduction edge over the channel's valence edge was 0.68 eV off (root mean square), where 0.5 was allowed and predicting no change gives 0.70. A change of insulator was 0.69 eV off for electrons, against 0.64, and 0.87 for holes, against 0.92. Without silica, both were about twice as far off as predicting no change. Against internal photoemission, the conduction edges of insulators other than silica lay 0.5 eV too low on silicon, on average, and 0.5 eV too high on germanium. Barriers for holes were 0.7 eV too high on average, and Al₂O₃'s and HfO₂'s on silicon 0.9 to 2.3 eV too high. Nine of the alloy channels weren't compared, SiGe among them. The channel's gap, which the barrier for electrons subtracts, is unchecked, as are the density, the permittivity and the bonds.", "properties": {}}, "caveats": ["The potential feels no long-range field, and it sets where the ions near the interface end up, and so the interface's dipole. Melting eight pairs again in r²SCAN moved their mean barriers by up to 0.7 eV, and the standard errors leave that out.", "A stack has a gap if r²SCAN gives it over 0.3 eV at its one k-point. The others are averaged in, and the mean is unsound if they are the majority.", "By our own rule, a cell is partly crystallised if its cations' strongest Bragg peak is over half a perfect crystal's. Glassy ones have 0.15 to 0.4 of it, and some lie between.", "The hybrid's gaps of these glasses can miss those of real films by about 2 eV either way. Silica's is 9.9 eV against a measured 8.9 (Afanas'ev and Stesmans, 2000)."], "this_stack": {"electron_barrier_ev": 5.487, "hole_barrier_ev": 3.155, "r2scan_gap_at_one_k_point_ev": 0.455}, "mean_of_all_stacks": {"electron_barrier_ev": 4.426, "hole_barrier_ev": 4.216, "percent_with_a_gap": 100.0}, "partly_crystallised": false, "strongest_bragg_peak_of_the_cations": 0.155, "mean_atom_of_the_channel_faces": {"bonds_to_insulator_anions": 2.312, "bonds_to_insulator_cations": 0.125, "bonds_along_the_face": 0.0, "share_with_under_four_bonds": 0.062}, "largest_force_left_ev_angstrom": 0.272, "quench_ps": 13.8, "structure_from_learned_potential": {"lattice_angstrom": [[11.355, 0.0, 0.0], [0.0, 11.355, 0.0], [0.0, 0.0, 36.234]], "sites_fractional": [["Ga", 0.0087, 0.0185, 0.3963], ["In", 0.2624, 0.2461, 0.3949], ["Ga", 0.9833, 0.4874, 0.3874], ["In", 0.2536, 0.7721, 0.3989], ["Ga", 0.4908, 0.9923, 0.3762], ["In", 0.7952, 0.2219, 0.4091], ["Ga", 0.5169, 0.5066, 0.3768], ["In", 0.7483, 0.7453, 0.3959], ["P", 0.1204, 0.3706, 0.3557], ["P", 0.3863, 0.1391, 0.3475], ["P", 0.1128, 0.8709, 0.3549], ["P", 0.3771, 0.6345, 0.353], ["P", 0.6293, 0.355, 0.3544], ["P", 0.8891, 0.1282, 0.3531], ["P", 0.6235, 0.865, 0.3506], ["P", 0.8811, 0.6279, 0.3521], ["Ga", 0.0008, 0.251, 0.3139], ["In", 0.245, 0.996, 0.3144], ["Ga", 0.0017, 0.7506, 0.3143], ["In", 0.2493, 0.5014, 0.314], ["Ga", 0.5085, 0.2585, 0.3116], ["In", 0.7549, 0.0036, 0.3137], ["Ga", 0.4977, 0.7475, 0.3122], ["In", 0.7475, 0.4954, 0.314], ["P", 0.1144, 0.125, 0.2742], ["P", 0.3856, 0.375, 0.2742], ["P", 0.1144, 0.625, 0.2742], ["P", 0.3856, 0.875, 0.2742], ["P", 0.6144, 0.125, 0.2742], ["P", 0.8856, 0.375, 0.2742], ["P", 0.6144, 0.625, 0.2742], ["P", 0.8856, 0.875, 0.2742], ["Ga", 0.0, 0.0, 0.235], ["In", 0.25, 0.25, 0.235], ["Ga", 0.0, 0.5, 0.235], ["In", 0.25, 0.75, 0.235], ["Ga", 0.5, 0.0, 0.235], ["In", 0.75, 0.25, 0.235], ["Ga", 0.5, 0.5, 0.235], ["In", 0.75, 0.75, 0.235], ["P", 0.1144, 0.375, 0.1959], ["P", 0.3856, 0.125, 0.1959], ["P", 0.1144, 0.875, 0.1959], ["P", 0.3856, 0.625, 0.1959], ["P", 0.6144, 0.375, 0.1959], ["P", 0.8856, 0.125, 0.1959], ["P", 0.6144, 0.875, 0.1959], ["P", 0.8856, 0.625, 0.1959], ["Ga", 0.0, 0.25, 0.1567], ["In", 0.25, 0.0, 0.1567], ["Ga", 0.0, 0.75, 0.1567], ["In", 0.25, 0.5, 0.1567], ["Ga", 0.5, 0.25, 0.1567], ["In", 0.75, 0.0, 0.1567], ["Ga", 0.5, 0.75, 0.1567], ["In", 0.75, 0.5, 0.1567], ["P", 0.1144, 0.125, 0.1175], ["P", 0.3856, 0.375, 0.1175], ["P", 0.1144, 0.625, 0.1175], ["P", 0.3856, 0.875, 0.1175], ["P", 0.6144, 0.125, 0.1175], ["P", 0.8856, 0.375, 0.1175], ["P", 0.6144, 0.625, 0.1175], ["P", 0.8856, 0.875, 0.1175], ["Ga", 0.0075, 0.9963, 0.0804], ["In", 0.2462, 0.2515, 0.0777], ["Ga", 0.9994, 0.5002, 0.0798], ["In", 0.257, 0.7436, 0.0796], ["Ga", 0.5039, 0.9983, 0.0793], ["In", 0.7565, 0.2427, 0.0788], ["Ga", 0.4986, 0.5005, 0.0797], ["In", 0.7497, 0.7515, 0.0779], ["P", 0.1124, 0.3861, 0.0398], ["P", 0.3762, 0.1074, 0.0424], ["P", 0.1228, 0.8722, 0.0432], ["P", 0.388, 0.6196, 0.0389], ["P", 0.6103, 0.371, 0.0425], ["P", 0.9003, 0.1198, 0.0414], ["P", 0.6297, 0.8891, 0.0371], ["P", 0.8835, 0.6215, 0.0385], ["Ga", 0.9909, 0.2623, 0.003], ["In", 0.2583, 0.9749, 0.9988], ["Ga", 0.0175, 0.7443, 0.0061], ["In", 0.2254, 0.5264, 0.9979], ["Ga", 0.4813, 0.2441, 0.0106], ["In", 0.7883, 0.9958, 0.9962], ["Ga", 0.5077, 0.7542, 0.0078], ["In", 0.7561, 0.4782, 0.0041], ["B", 0.405, 0.626, 0.5245], ["O", 0.8088, 0.1333, 0.9591], ["O", 0.3703, 0.916, 0.4031], ["O", 0.6656, 0.9516, 0.7116], ["B", 0.7859, 0.2482, 0.9597], ["B", 0.3629, 0.8131, 0.9475], ["O", 0.4929, 0.3062, 0.9227], ["B", 0.5807, 0.0733, 0.7928], ["B", 0.4737, 0.3566, 0.8889], ["O", 0.1427, 0.9284, 0.4453], ["O", 0.7705, 0.5695, 0.7396], ["O", 0.3545, 0.3119, 0.4398], ["B", 0.639, 0.828, 0.8826], ["O", 0.2006, 0.5322, 0.8919], ["B", 0.8914, 0.842, 0.4452], ["O", 0.6965, 0.3031, 0.9397], ["B", 0.2946, 0.1817, 0.7111], ["O", 0.9504, 0.2184, 0.4938], ["O", 0.9317, 0.9478, 0.8645], ["B", 0.8892, 0.9622, 0.7655], ["O", 0.5589, 0.1828, 0.9709], ["O", 0.2995, 0.7114, 0.4494], ["O", 0.924, 0.5457, 0.5239], ["O", 0.3222, 0.702, 0.7173], ["B", 0.1453, 0.628, 0.8769], ["B", 0.7319, 0.8659, 0.728], ["O", 0.4183, 0.6523, 0.6624], ["B", 0.5841, 0.2589, 0.9432], ["O", 0.753, 0.3926, 0.5872], ["B", 0.0299, 0.3372, 0.8035], ["B", 0.3508, 0.3457, 0.6723], ["O", 0.6116, 0.3586, 0.6568], ["B", 0.5594, 0.3937, 0.689], ["O", 0.0648, 0.6122, 0.85], ["B", 0.4048, 0.1304, 0.8238], ["B", 0.3341, 0.4643, 0.6089], ["O", 0.5854, 0.6808, 0.9692], ["O", 0.2657, 0.9401, 0.6137], ["B", 0.9704, 0.2391, 0.5306], ["B", 0.4076, 0.6591, 0.6247], ["B", 0.1005, 0.4922, 0.6837], ["B", 0.1241, 0.7942, 0.5364], ["O", 0.0696, 0.209, 0.5488], ["O", 0.9042, 0.8999, 0.412], ["O", 0.6147, 0.6076, 0.4075], ["O", 0.9689, 0.8537, 0.4745], ["B", 0.8211, 0.5429, 0.5055], ["O", 0.399, 0.854, 0.9819], ["O", 0.1459, 0.0751, 0.9695], ["O", 0.324, 0.8394, 0.6674], ["O", 0.8622, 0.3931, 0.415], ["B", 0.6098, 0.5496, 0.8044], ["B", 0.3649, 0.7739, 0.4739], ["B", 0.3266, 0.8501, 0.6295], ["B", 0.569, 0.2701, 0.6345], ["O", 0.9452, 0.131, 0.4352], ["O", 0.4855, 0.3797, 0.4882], ["B", 0.8658, 0.3639, 0.5782], ["B", 0.9317, 0.9884, 0.8287], ["B", 0.5688, 0.5669, 0.4401], ["B", 0.9395, 0.8654, 0.9428], ["O", 0.0672, 0.6923, 0.5302], ["O", 0.52, 0.0242, 0.4282], ["O", 0.6387, 0.4284, 0.803], ["B", 0.3568, 0.7347, 0.6828], ["O", 0.1205, 0.1188, 0.4722], ["O", 0.4083, 0.5596, 0.6043], ["B", 0.1565, 0.8089, 0.9198], ["O", 0.1323, 0.2889, 0.8163], ["O", 0.2663, 0.2721, 0.6853], ["O", 0.2815, 0.4369, 0.943], ["B", 0.2645, 0.4781, 0.7821], ["O", 0.9123, 0.0791, 0.7592], ["B", 0.3213, 0.3303, 0.9594], ["O", 0.3833, 0.7661, 0.6086], ["O", 0.9132, 0.362, 0.6597], ["B", 0.1514, 0.1391, 0.5646], ["O", 0.4174, 0.293, 0.5451], ["B", 0.7378, 0.4644, 0.7238], ["O", 0.8462, 0.8922, 0.9213], ["B", 0.4937, 0.1457, 0.6848], ["O", 0.5884, 0.2699, 0.5976], ["B", 0.5048, 0.3378, 0.5234], ["B", 0.3333, 0.2091, 0.5435], ["O", 0.0499, 0.8482, 0.9309], ["O", 0.597, 0.1452, 0.7047], ["O", 0.3116, 0.3738, 0.7938], ["O", 0.1618, 0.8218, 0.5711], ["O", 0.3744, 0.3531, 0.9921], ["O", 0.0798, 0.4797, 0.6465], ["O", 0.4424, 0.3751, 0.6958], ["B", 0.9193, 0.3964, 0.6959], ["O", 0.7445, 0.8536, 0.8664], ["O", 0.1885, 0.5416, 0.8039], ["O", 0.9611, 0.4042, 0.5977], ["O", 0.4321, 0.741, 0.9275], ["O", 0.2468, 0.4466, 0.5837], ["B", 0.1876, 0.931, 0.5853], ["O", 0.8441, 0.8885, 0.7397], ["O", 0.5464, 0.5503, 0.8381], ["O", 0.081, 0.27, 0.9619], ["B", 0.5272, 0.9809, 0.8492], ["O", 0.621, 0.45, 0.7161], ["O", 0.1973, 0.5546, 0.6941], ["B", 0.1823, 0.0509, 0.4452], ["O", 0.4954, 0.1358, 0.4811], ["B", 0.6386, 0.0586, 0.7265], ["B", 0.985, 0.4148, 0.6341], ["B", 0.9415, 0.1516, 0.788], ["B", 0.1669, 0.1867, 0.9589], ["O", 0.5425, 0.8957, 0.8758], ["O", 0.0008, 0.4507, 0.8128], ["O", 0.1716, 0.7358, 0.8913], ["B", 0.8426, 0.8963, 0.8828], ["O", 0.235, 0.1682, 0.7418], ["O", 0.3423, 0.3902, 0.6377], ["O", 0.6557, 0.0727, 0.764], ["O", 0.9874, 0.536, 0.4365], ["O", 0.1191, 0.6573, 0.9793], ["B", 0.564, 0.1173, 0.4499], ["O", 0.6826, 0.7585, 0.7327], ["B", 0.0838, 0.5321, 0.8216], ["O", 0.2526, 0.8542, 0.939], ["B", 0.3769, 0.1159, 0.4828], ["B", 0.0843, 0.883, 0.476], ["O", 0.8213, 0.382, 0.7169], ["O", 0.799, 0.7673, 0.4488], ["B", 0.6964, 0.6559, 0.7511], ["O", 0.3141, 0.1402, 0.5128], ["O", 0.952, 0.1049, 0.8232], ["B", 0.4054, 0.958, 0.4384], ["O", 0.6569, 0.182, 0.442], ["O", 0.6136, 0.356, 0.5386], ["O", 0.8494, 0.329, 0.9824], ["O", 0.5529, 0.3445, 0.8608], ["O", 0.9529, 0.2697, 0.7841], ["B", 0.6112, 0.5955, 0.5101], ["O", 0.6081, 0.9994, 0.822], ["O", 0.1463, 0.871, 0.5079], ["O", 0.303, 0.5257, 0.7505], ["O", 0.32, 0.0581, 0.4529], ["B", 0.2506, 0.2852, 0.8107], ["O", 0.3927, 0.1121, 0.7017], ["O", 0.4276, 0.0476, 0.8512], ["B", 0.5517, 0.7191, 0.9349], ["B", 0.6518, 0.34, 0.5744], ["O", 0.5189, 0.5943, 0.5338], ["O", 0.4989, 0.1822, 0.6486], ["O", 0.6341, 0.7399, 0.9087], ["O", 0.2808, 0.2225, 0.9489], ["O", 0.8113, 0.4849, 0.4722], ["O", 0.8794, 0.2928, 0.5481], ["O", 0.3144, 0.5514, 0.5306], ["O", 0.1168, 0.4895, 0.5362], ["O", 0.4813, 0.1414, 0.7946], ["O", 0.3083, 0.1965, 0.8288], ["O", 0.3871, 0.7324, 0.5088], ["O", 0.1243, 0.0261, 0.5734], ["O", 0.4855, 0.4761, 0.4317], ["O", 0.4199, 0.8799, 0.4671], ["B", 0.4365, 0.3831, 0.4541], ["B", 0.8885, 0.472, 0.4441], ["B", 0.0381, 0.5767, 0.5292], ["O", 0.2603, 0.1878, 0.5722], ["B", 0.5744, 0.4304, 0.8356], ["B", 0.2852, 0.4637, 0.9051], ["O", 0.3718, 0.4186, 0.8834], ["O", 0.5905, 0.6122, 0.4728], ["O", 0.1643, 0.0932, 0.408], ["O", 0.0197, 0.4513, 0.709], ["B", 0.0074, 0.1558, 0.4671], ["O", 0.9143, 0.8549, 0.9804], ["B", 0.2717, 0.5932, 0.7214], ["O", 0.7228, 0.5845, 0.5227], ["O", 0.9101, 0.9144, 0.8], ["O", 0.6314, 0.6427, 0.7832], ["B", 0.2284, 0.4983, 0.5504]]}, "structure_after_r2scan": {"lattice_angstrom": [[11.355, 0.0, 0.0], [0.0, 11.355, 0.0], [0.0, 0.0, 36.234]], "sites_fractional": [["Ga", 0.0106, 0.0115, 0.3997], ["In", 0.2608, 0.2464, 0.3943], ["Ga", 0.9809, 0.487, 0.386], ["In", 0.2585, 0.7648, 0.3964], ["Ga", 0.4878, 0.9931, 0.3765], ["In", 0.7961, 0.2191, 0.4107], ["Ga", 0.5194, 0.5045, 0.3761], ["In", 0.7479, 0.7463, 0.3956], ["P", 0.119, 0.3701, 0.3551], ["P", 0.3857, 0.1396, 0.347], ["P", 0.1114, 0.8686, 0.3555], ["P", 0.3807, 0.6319, 0.3517], ["P", 0.6301, 0.3517, 0.3545], ["P", 0.8922, 0.1247, 0.3545], ["P", 0.6218, 0.8662, 0.3507], ["P", 0.8797, 0.6289, 0.3513], ["Ga", 0.999, 0.2488, 0.3143], ["In", 0.2439, 0.9947, 0.3151], ["Ga", 0.0014, 0.751, 0.314], ["In", 0.2484, 0.5, 0.3137], ["Ga", 0.5088, 0.2581, 0.3113], ["In", 0.7556, 0.0044, 0.3144], ["Ga", 0.4995, 0.7489, 0.3118], ["In", 0.7464, 0.494, 0.3142], ["P", 0.1144, 0.125, 0.2742], ["P", 0.3856, 0.375, 0.2742], ["P", 0.1144, 0.625, 0.2742], ["P", 0.3856, 0.875, 0.2742], ["P", 0.6144, 0.125, 0.2742], ["P", 0.8856, 0.375, 0.2742], ["P", 0.6144, 0.625, 0.2742], ["P", 0.8856, 0.875, 0.2742], ["Ga", 0.0, 0.0, 0.235], ["In", 0.25, 0.25, 0.235], ["Ga", 0.0, 0.5, 0.235], ["In", 0.25, 0.75, 0.235], ["Ga", 0.5, 0.0, 0.235], ["In", 0.75, 0.25, 0.235], ["Ga", 0.5, 0.5, 0.235], ["In", 0.75, 0.75, 0.235], ["P", 0.1144, 0.375, 0.1959], ["P", 0.3856, 0.125, 0.1959], ["P", 0.1144, 0.875, 0.1959], ["P", 0.3856, 0.625, 0.1959], ["P", 0.6144, 0.375, 0.1959], ["P", 0.8856, 0.125, 0.1959], ["P", 0.6144, 0.875, 0.1959], ["P", 0.8856, 0.625, 0.1959], ["Ga", 0.0, 0.25, 0.1567], ["In", 0.25, 0.0, 0.1567], ["Ga", 0.0, 0.75, 0.1567], ["In", 0.25, 0.5, 0.1567], ["Ga", 0.5, 0.25, 0.1567], ["In", 0.75, 0.0, 0.1567], ["Ga", 0.5, 0.75, 0.1567], ["In", 0.75, 0.5, 0.1567], ["P", 0.1144, 0.125, 0.1175], ["P", 0.3856, 0.375, 0.1175], ["P", 0.1144, 0.625, 0.1175], ["P", 0.3856, 0.875, 0.1175], ["P", 0.6144, 0.125, 0.1175], ["P", 0.8856, 0.375, 0.1175], ["P", 0.6144, 0.625, 0.1175], ["P", 0.8856, 0.875, 0.1175], ["Ga", 0.004, 0.9979, 0.0798], ["In", 0.2448, 0.2526, 0.0779], ["Ga", 0.9976, 0.5007, 0.0797], ["In", 0.2558, 0.7448, 0.0796], ["Ga", 0.5035, 0.999, 0.078], ["In", 0.7548, 0.243, 0.0774], ["Ga", 0.4976, 0.5022, 0.0794], ["In", 0.7451, 0.7559, 0.0767], ["P", 0.1089, 0.3844, 0.0398], ["P", 0.3717, 0.1085, 0.0412], ["P", 0.1194, 0.8713, 0.0432], ["P", 0.3837, 0.6193, 0.0385], ["P", 0.6043, 0.3711, 0.041], ["P", 0.8944, 0.1146, 0.0386], ["P", 0.626, 0.8911, 0.0334], ["P", 0.8797, 0.6203, 0.0386], ["Ga", 0.9902, 0.2599, 0.0024], ["In", 0.2498, 0.9765, 0.9982], ["Ga", 0.0205, 0.7355, 0.0064], ["In", 0.2279, 0.5178, 0.9969], ["Ga", 0.4691, 0.2496, 0.0081], ["In", 0.7889, 0.9937, 0.9887], ["Ga", 0.4948, 0.7578, 0.0056], ["In", 0.754, 0.4765, 0.0032], ["B", 0.3915, 0.6132, 0.5225], ["O", 0.7937, 0.1434, 0.956], ["O", 0.3644, 0.9162, 0.4021], ["O", 0.6791, 0.9448, 0.7047], ["B", 0.779, 0.2584, 0.9596], ["B", 0.3345, 0.8034, 0.9459], ["O", 0.4887, 0.3294, 0.9218], ["B", 0.5178, 0.0511, 0.785], ["B", 0.4793, 0.3902, 0.8891], ["O", 0.1264, 0.9409, 0.4461], ["O", 0.7662, 0.5564, 0.7384], ["O", 0.358, 0.3084, 0.4381], ["B", 0.6021, 0.8759, 0.8869], ["O", 0.1734, 0.4877, 0.8816], ["B", 0.8892, 0.8333, 0.4462], ["O", 0.6899, 0.3245, 0.9426], ["B", 0.2706, 0.235, 0.7208], ["O", 0.9553, 0.2534, 0.4885], ["O", 0.8977, 0.0042, 0.8733], ["B", 0.8423, 0.9739, 0.7753], ["O", 0.5473, 0.1955, 0.9678], ["O", 0.291, 0.7068, 0.4481], ["O", 0.9124, 0.5923, 0.5168], ["O", 0.2526, 0.7509, 0.7148], ["B", 0.1191, 0.5943, 0.8765], ["B", 0.7305, 0.8613, 0.7266], ["O", 0.3494, 0.6769, 0.663], ["B", 0.5766, 0.2791, 0.9428], ["O", 0.7308, 0.3588, 0.5894], ["B", 0.9847, 0.351, 0.7953], ["B", 0.3128, 0.3893, 0.675], ["O", 0.5786, 0.3729, 0.6567], ["B", 0.5298, 0.4211, 0.6882], ["O", 0.0308, 0.6034, 0.8521], ["B", 0.3605, 0.1484, 0.8172], ["B", 0.2864, 0.4915, 0.6099], ["O", 0.5646, 0.6825, 0.9661], ["O", 0.2695, 0.9775, 0.6086], ["B", 0.9481, 0.2697, 0.5262], ["B", 0.3653, 0.6848, 0.6258], ["B", 0.0486, 0.5204, 0.6829], ["B", 0.125, 0.8044, 0.5384], ["O", 0.0123, 0.2073, 0.5506], ["O", 0.8997, 0.8946, 0.4132], ["O", 0.6143, 0.608, 0.4066], ["O", 0.9661, 0.8443, 0.4755], ["B", 0.8131, 0.5468, 0.5028], ["O", 0.3778, 0.8508, 0.979], ["O", 0.1454, 0.0674, 0.9641], ["O", 0.3013, 0.8812, 0.6652], ["O", 0.8619, 0.3918, 0.4133], ["B", 0.6266, 0.5885, 0.8047], ["B", 0.3583, 0.7662, 0.473], ["B", 0.3184, 0.8854, 0.6277], ["B", 0.5242, 0.287, 0.6365], ["O", 0.9457, 0.1305, 0.4367], ["O", 0.4962, 0.3738, 0.4848], ["B", 0.8402, 0.3741, 0.5748], ["B", 0.8877, 0.0323, 0.8361], ["B", 0.5661, 0.5677, 0.4391], ["B", 0.9329, 0.8567, 0.9421], ["O", 0.077, 0.6972, 0.5363], ["O", 0.5146, 0.0196, 0.4284], ["O", 0.6413, 0.4652, 0.8042], ["B", 0.3025, 0.7722, 0.6818], ["O", 0.124, 0.137, 0.4721], ["O", 0.3617, 0.5863, 0.6045], ["B", 0.1327, 0.7744, 0.9192], ["O", 0.0905, 0.304, 0.7994], ["O", 0.2383, 0.3192, 0.6943], ["O", 0.2687, 0.4333, 0.9375], ["B", 0.2216, 0.5023, 0.7768], ["O", 0.8437, 0.0892, 0.7643], ["B", 0.3104, 0.3304, 0.9546], ["O", 0.3721, 0.794, 0.6093], ["O", 0.8949, 0.3559, 0.6551], ["B", 0.116, 0.1573, 0.5601], ["O", 0.3919, 0.3003, 0.5372], ["B", 0.7172, 0.4607, 0.7218], ["O", 0.8339, 0.914, 0.9286], ["B", 0.4488, 0.1581, 0.6862], ["O", 0.5427, 0.2762, 0.5994], ["B", 0.4948, 0.3298, 0.5205], ["B", 0.3112, 0.2136, 0.5391], ["O", 0.0185, 0.8139, 0.9205], ["O", 0.5523, 0.0993, 0.6921], ["O", 0.2729, 0.3986, 0.7826], ["O", 0.1625, 0.8435, 0.5718], ["O", 0.3573, 0.3554, 0.9888], ["O", 0.0301, 0.5121, 0.6451], ["O", 0.4121, 0.4295, 0.6925], ["B", 0.8878, 0.3912, 0.6914], ["O", 0.7068, 0.9247, 0.876], ["O", 0.1404, 0.5546, 0.8001], ["O", 0.9296, 0.4248, 0.5944], ["O", 0.4071, 0.7365, 0.9252], ["O", 0.2092, 0.4673, 0.5818], ["B", 0.1851, 0.9569, 0.5827], ["O", 0.8133, 0.8828, 0.753], ["O", 0.5746, 0.6013, 0.84], ["O", 0.0815, 0.265, 0.9618], ["B", 0.4755, 0.9976, 0.8468], ["O", 0.5982, 0.4646, 0.7158], ["O", 0.1304, 0.5974, 0.6951], ["B", 0.1802, 0.0586, 0.4464], ["O", 0.4938, 0.1273, 0.4822], ["B", 0.6019, 0.0272, 0.7176], ["B", 0.9524, 0.43, 0.6314], ["B", 0.877, 0.1761, 0.7888], ["B", 0.1657, 0.1814, 0.9558], ["O", 0.4986, 0.9261, 0.8771], ["O", 0.9549, 0.4603, 0.8098], ["O", 0.1641, 0.6847, 0.8975], ["B", 0.8127, 0.9469, 0.8914], ["O", 0.2151, 0.2209, 0.7527], ["O", 0.2802, 0.4228, 0.6401], ["O", 0.5833, 0.0271, 0.7548], ["O", 0.9843, 0.5368, 0.4349], ["O", 0.1171, 0.6467, 0.9788], ["B", 0.5606, 0.1112, 0.4505], ["O", 0.7013, 0.746, 0.7213], ["B", 0.0421, 0.5352, 0.8198], ["O", 0.2201, 0.8341, 0.9387], ["B", 0.377, 0.1005, 0.4855], ["B", 0.078, 0.8849, 0.4769], ["O", 0.7846, 0.3702, 0.7092], ["O", 0.7993, 0.7556, 0.4487], ["B", 0.7073, 0.6574, 0.7465], ["O", 0.3172, 0.1151, 0.5168], ["O", 0.8904, 0.1469, 0.826], ["B", 0.3997, 0.9532, 0.4381], ["O", 0.6532, 0.1749, 0.4412], ["O", 0.5994, 0.3311, 0.5388], ["O", 0.8507, 0.3317, 0.9821], ["O", 0.5716, 0.3979, 0.8655], ["O", 0.8942, 0.2879, 0.7784], ["B", 0.599, 0.5821, 0.509], ["O", 0.5413, 0.9812, 0.8156], ["O", 0.145, 0.8733, 0.5074], ["O", 0.2555, 0.5734, 0.748], ["O", 0.3167, 0.0527, 0.4543], ["B", 0.2116, 0.2854, 0.7875], ["O", 0.3613, 0.1574, 0.7112], ["O", 0.388, 0.0786, 0.8485], ["B", 0.528, 0.7312, 0.9335], ["B", 0.6244, 0.3225, 0.5759], ["O", 0.5035, 0.574, 0.5313], ["O", 0.4416, 0.2159, 0.6527], ["O", 0.6084, 0.7822, 0.9109], ["O", 0.2772, 0.2198, 0.9443], ["O", 0.8088, 0.4816, 0.4706], ["O", 0.8609, 0.3416, 0.5387], ["O", 0.2974, 0.542, 0.5267], ["O", 0.0949, 0.4938, 0.5283], ["O", 0.4361, 0.1375, 0.7871], ["O", 0.2682, 0.2184, 0.8178], ["O", 0.3805, 0.7225, 0.5075], ["O", 0.1126, 0.0423, 0.5695], ["O", 0.4846, 0.4759, 0.4298], ["O", 0.4147, 0.8714, 0.4659], ["B", 0.4399, 0.3797, 0.452], ["B", 0.8871, 0.471, 0.4428], ["B", 0.0277, 0.5933, 0.526], ["O", 0.2162, 0.2247, 0.561], ["B", 0.5912, 0.4789, 0.8388], ["B", 0.2713, 0.454, 0.8991], ["O", 0.3737, 0.4396, 0.8803], ["O", 0.5839, 0.6127, 0.472], ["O", 0.1652, 0.0965, 0.4084], ["O", 0.9768, 0.4581, 0.7064], ["B", 0.0102, 0.1725, 0.4663], ["O", 0.9256, 0.8463, 0.9798], ["B", 0.2107, 0.6373, 0.7206], ["O", 0.7097, 0.5659, 0.5217], ["O", 0.8731, 0.9443, 0.8111], ["O", 0.6519, 0.6724, 0.7802], ["B", 0.2032, 0.5025, 0.5462]]}, "definitions": "The barrier for holes is the channel's valence edge less the insulator's, and that for electrons is the insulator's conduction edge less the channel's. By our own rule, the glass's valence edge passes over one filled level for every 20 anions, which in oxides usually puts it 0.2 to 0.7 eV under the highest, and with nitrogen can put it further. Its conduction edge passes over up to as many empty levels that are spread over fewer than ten atoms.", "run_times": ["r²SCAN and HSE06 on the channel's crystal in our DFT code (8 atoms): 85 s on 16 vCPUs (Intel Xeon).", "melt, quench and vibrations of the glass with PET-MAD, 6 runs (130 atoms): 1,594 to 1,760 s each on 4 vCPUs (Intel Xeon).", "r²SCAN relaxation of the glass in our DFT code, 6 runs (130 atoms): 505 to 1,236 s each on 16 vCPUs (AMD EPYC, Intel Xeon).", "levels of the glass in our DFT code, once with HSE06 and twice with dielectric-dependent PBE0, 6 runs (130 atoms): 222 to 370 s each on 16 vCPUs (AMD EPYC, Intel Xeon).", "melt and quench of the insulator on the channel with PET-MAD, 10 runs (265 atoms): 843 to 1,855 s each on 16 vCPUs (AMD EPYC, Intel Xeon).", "r²SCAN relaxation of the stack in our DFT code, 10 runs (265 atoms): 224 to 879 s each on 16 vCPUs (AMD EPYC, Intel Xeon)."]}